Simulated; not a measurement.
{"material": "amorphous Pr₀.₅Si₀.₅O₁.₀₇N₀.₄₆ on GaN", "family": "amorphous insulators on GaN and silicon carbide", "design": {"channel": "GaN", "host": "Si", "guest": "Pr", "share": 0.5, "nitrogen": 0.3}, "what": "one cell of amorphous Pr₀.₅Si₀.₅O₁.₀₇N₀.₄₆", "formula": "Pr21N19O45Si21", "method": "Quenched from the melt with the learned potential PET-MAD, which also gave the vibrations, and relaxed with its cell in r²SCAN (our DFT code). The gap with vibrations is from one snapshot, so its difference from the gap at rest is noisy. A gap is at Γ. It passes over one filled level for every 20 anions, and up to as many empty ones that are spread over fewer than ten atoms. The optical permittivity is from r²SCAN in VASP.", "check_against_measurements": {"summary": "Barriers for holes were compared with 18 photoemission values from three groups, mostly of simple oxides on GaN. A change of insulator within one group's values was 0.63 eV off, against 1.03 eV for predicting no change, but among the metal oxides alone it was hardly better than predicting no change. Barriers for electrons failed the same check (1.6 eV off, no better than no change), and oxynitrides, the interface's own dipole and the other properties are unchecked.", "properties": {"barrier for holes": {"bar": "missed, with an error in a change of 0.63 eV, where 0.5 was allowed and predicting no change gives 1.03", "least_change_taken_as_resolved": "0.65 eV"}}, "failed": {"barrier for electrons": "an error in a change of 1.63 eV, against a bar of 0.50 and 1.60 for predicting no change"}}, "known_limit": "Against 12 measured cases on GaN and SiC, ten of this method's conduction edges were within about 0.8 eV, as often high as low. MgO's was about 3 eV too low, and that of an oxide of Al and Ti 1.5 eV too high. So a change in the barrier for electrons between insulators was no better than predicting none. Where our DFT code holds a lanthanide's 4f shell in the core, it uses pslibrary's PAW files with an added f projector. That projector was set by agreement with VASP, so a repeat in VASP isn't wholly independent.", "caveats": ["The learned potential treated Pr as La. DFT has Pr with its 4f shell in the core, so the edges leave out any 4f levels.", "By our own rule, a cell is partly crystallised if its cations' strongest Bragg peak is over half a perfect crystal's. Glassy ones have 0.15 to 0.4 of it, and some lie between.", "The hybrid's gaps of these glasses can miss those of real films by about 2 eV either way. Silica's is 9.9 eV against a measured 8.9 (Afanas'ev and Stesmans, 2000), and MgO's barriers on GaN are 2.3 eV for holes and 0.1 for electrons, against a measured 1.2 and 2.8 (Supardan and colleagues, 2019)."], "quench_ps": 14.1, "partly_crystallised": false, "density_g_cm3": 4.975, "optical_permittivity_zz": 3.889, "gap_ev": {"r2scan": 3.596, "hse06": 4.446, "dielectric_dependent_pbe0": 5.242, "dielectric_dependent_pbe0_with_vibrations": 4.979}, "cations": {"Pr": {"anions_around": 7.286, "median_bond_angstrom": 2.518}, "Si": {"anions_around": 4.0, "median_bond_angstrom": 1.674}}, "largest_force_left_ev_angstrom": 0.035, "structure_from_learned_potential": {"lattice_angstrom": [[11.554, 0.0, 0.0], [0.0, 11.554, 0.0], [0.0, 0.0, 11.554]], "sites_fractional": [["O", 0.462, 0.8082, 0.6992], ["Si", 0.6856, 0.2299, 0.5613], ["O", 0.8087, 0.08, 0.2464], ["O", 0.9534, 0.7234, 0.4746], ["O", 0.1748, 0.4635, 0.761], ["O", 0.7957, 0.5503, 0.8464], ["Pr", 0.7524, 0.2203, 0.1073], ["Pr", 0.3664, 0.4107, 0.7844], ["Si", 0.783, 0.4964, 0.9755], ["Pr", 0.0148, 0.6627, 0.2608], ["Pr", 0.1111, 0.5687, 0.9222], ["Pr", 0.9221, 0.3149, 0.3795], ["Pr", 0.1508, 0.1332, 0.9275], ["N", 0.7776, 0.6212, 0.5742], ["O", 0.1462, 0.3482, 0.3624], ["O", 0.3875, 0.7269, 0.1657], ["Pr", 0.3906, 0.652, 0.346], ["N", 0.7746, 0.1732, 0.4591], ["O", 0.984, 0.5648, 0.6472], ["Si", 0.0041, 0.3765, 0.0905], ["O", 0.2065, 0.5671, 0.3228], ["O", 0.038, 0.1262, 0.3678], ["Si", 0.6942, 0.5298, 0.2244], ["Pr", 0.5025, 0.3431, 0.2663], ["O", 0.9525, 0.2716, 0.1645], ["O", 0.869, 0.0876, 0.9951], ["N", 0.5905, 0.9722, 0.8058], ["O", 0.908, 0.9315, 0.4264], ["O", 0.6412, 0.7872, 0.1215], ["Si", 0.2679, 0.3785, 0.0414], ["Si", 0.6375, 0.3123, 0.861], ["Pr", 0.0112, 0.0946, 0.5666], ["O", 0.1386, 0.9303, 0.9039], ["Si", 0.5269, 0.8372, 0.8229], ["O", 0.358, 0.0568, 0.9589], ["O", 0.6361, 0.7573, 0.8634], ["N", 0.7398, 0.5855, 0.0869], ["O", 0.7623, 0.3382, 0.615], ["Pr", 0.2936, 0.8955, 0.0837], ["O", 0.2981, 0.505, 0.9823], ["Si", 0.2895, 0.1479, 0.6278], ["N", 0.527, 0.2046, 0.8623], ["Si", 0.0185, 0.8508, 0.465], ["Si", 0.9117, 0.5899, 0.5242], ["O", 0.0685, 0.4706, 0.1808], ["Si", 0.5261, 0.0998, 0.7498], ["N", 0.6003, 0.158, 0.2827], ["Pr", 0.4674, 0.0491, 0.4437], ["N", 0.4081, 0.0735, 0.671], ["N", 0.6453, 0.1167, 0.6544], ["Pr", 0.7343, 0.792, 0.454], ["N", 0.5595, 0.2952, 0.5189], ["O", 0.5323, 0.6942, 0.5068], ["Si", 0.4233, 0.1794, 0.9687], ["N", 0.1038, 0.7455, 0.0548], ["O", 0.863, 0.8038, 0.1662], ["O", 0.6543, 0.9723, 0.401], ["N", 0.2906, 0.3767, 0.1849], ["N", 0.3206, 0.2798, 0.9509], ["N", 0.9651, 0.5068, 0.4198], ["Pr", 0.9138, 0.3763, 0.7406], ["N", 0.7494, 0.6458, 0.297], ["N", 0.4056, 0.0145, 0.24], ["O", 0.1515, 0.0534, 0.13], ["O", 0.4106, 0.4542, 0.4482], ["O", 0.7238, 0.3952, 0.2481], ["Pr", 0.7362, 0.9137, 0.9892], ["Si", 0.5207, 0.0817, 0.1808], ["Pr", 0.9811, 0.9839, 0.2255], ["Si", 0.0553, 0.8175, 0.9367], ["N", 0.3169, 0.2962, 0.61], ["O", 0.1241, 0.3468, 0.0159], ["Pr", 0.2239, 0.8804, 0.7051], ["Si", 0.1863, 0.4402, 0.2657], ["O", 0.5498, 0.5413, 0.2236], ["Pr", 0.147, 0.4576, 0.5512], ["O", 0.7436, 0.8759, 0.6439], ["Pr", 0.22, 0.1587, 0.2963], ["O", 0.0173, 0.3053, 0.5778], ["O", 0.666, 0.3987, 0.9813], ["O", 0.0927, 0.8361, 0.343], ["Pr", 0.5074, 0.6548, 0.0333], ["Si", 0.859, 0.1389, 0.863], ["O", 0.0778, 0.7361, 0.8161], ["Pr", 0.62, 0.4979, 0.5921], ["O", 0.6165, 0.0366, 0.0867], ["N", 0.0751, 0.8971, 0.5882], ["O", 0.1835, 0.1096, 0.715], ["O", 0.3851, 0.2371, 0.3911], ["O", 0.8244, 0.0253, 0.783], ["O", 0.4421, 0.581, 0.6852], ["O", 0.4292, 0.8169, 0.9235], ["Si", 0.7538, 0.7171, 0.1675], ["O", 0.252, 0.087, 0.5032], ["O", 0.4797, 0.2022, 0.0993], ["O", 0.9808, 0.1858, 0.8128], ["Si", 0.7072, 0.9927, 0.7088], ["Si", 0.4347, 0.6998, 0.6111], ["Pr", 0.8587, 0.7211, 0.7486], ["N", 0.9167, 0.4388, 0.9957], ["N", 0.7664, 0.2485, 0.8569], ["O", 0.3117, 0.7267, 0.551], ["Si", 0.4162, 0.3215, 0.5034], ["O", 0.5846, 0.4067, 0.7733], ["O", 0.9147, 0.837, 0.923], ["Si", 0.7156, 0.0918, 0.3528]]}, "structure_after_r2scan": {"lattice_angstrom": [[11.363, -0.429, 0.028], [-0.429, 11.699, 0.046], [0.028, 0.046, 11.403]], "sites_fractional": [["O", 0.4244, 0.8001, 0.6922], ["Si", 0.6925, 0.2306, 0.5589], ["O", 0.8046, 0.0734, 0.242], ["O", 0.9605, 0.7261, 0.4606], ["O", 0.1713, 0.4698, 0.7606], ["O", 0.8037, 0.5659, 0.8463], ["Pr", 0.7466, 0.2157, 0.1048], ["Pr", 0.3644, 0.413, 0.7823], ["Si", 0.798, 0.505, 0.9741], ["Pr", 0.0466, 0.6731, 0.2664], ["Pr", 0.1261, 0.5756, 0.9278], ["Pr", 0.9274, 0.317, 0.3827], ["Pr", 0.1433, 0.1361, 0.9385], ["N", 0.7856, 0.6246, 0.5705], ["O", 0.1467, 0.3528, 0.3629], ["O", 0.3909, 0.7347, 0.1673], ["Pr", 0.4295, 0.636, 0.3393], ["N", 0.7789, 0.1716, 0.4576], ["O", 0.9949, 0.5737, 0.6399], ["Si", 0.0082, 0.3865, 0.0843], ["O", 0.2293, 0.5648, 0.3208], ["O", 0.0283, 0.1338, 0.3674], ["Si", 0.6808, 0.5233, 0.2138], ["Pr", 0.5033, 0.3297, 0.2621], ["O", 0.9394, 0.2896, 0.1625], ["O", 0.8628, 0.0893, 0.9939], ["N", 0.574, 0.9657, 0.7973], ["O", 0.913, 0.9339, 0.439], ["O", 0.6593, 0.7797, 0.1071], ["Si", 0.2747, 0.3768, 0.0411], ["Si", 0.6439, 0.3136, 0.8599], ["Pr", 0.0121, 0.0975, 0.5696], ["O", 0.1276, 0.9347, 0.9156], ["Si", 0.4965, 0.8339, 0.8167], ["O", 0.346, 0.0578, 0.9563], ["O", 0.5991, 0.7568, 0.8646], ["N", 0.7656, 0.5823, 0.0971], ["O", 0.7725, 0.3424, 0.6119], ["Pr", 0.2879, 0.8971, 0.0904], ["O", 0.3131, 0.5057, 0.9836], ["Si", 0.285, 0.1519, 0.6308], ["N", 0.5301, 0.1989, 0.8596], ["Si", 0.0248, 0.8571, 0.4729], ["Si", 0.9188, 0.5938, 0.5175], ["O", 0.0845, 0.4792, 0.1723], ["Si", 0.5222, 0.097, 0.7457], ["N", 0.6012, 0.1501, 0.2818], ["Pr", 0.4647, 0.0501, 0.445], ["N", 0.3992, 0.0708, 0.6654], ["N", 0.6445, 0.1133, 0.6498], ["Pr", 0.7392, 0.7908, 0.4495], ["N", 0.5676, 0.2896, 0.5167], ["O", 0.5351, 0.7055, 0.5105], ["Si", 0.4222, 0.1787, 0.9653], ["N", 0.1033, 0.7507, 0.0677], ["O", 0.8722, 0.7889, 0.2147], ["O", 0.6477, 0.967, 0.4052], ["N", 0.2942, 0.3692, 0.1862], ["N", 0.3258, 0.2803, 0.9513], ["N", 0.9741, 0.5145, 0.4126], ["Pr", 0.9336, 0.3819, 0.7397], ["N", 0.6932, 0.6421, 0.2995], ["N", 0.3912, 0.0157, 0.2442], ["O", 0.1418, 0.0598, 0.1333], ["O", 0.4359, 0.4487, 0.4447], ["O", 0.7103, 0.3941, 0.2493], ["Pr", 0.721, 0.9151, 0.9725], ["Si", 0.5147, 0.0749, 0.1805], ["Pr", 0.9735, 0.9814, 0.2339], ["Si", 0.0463, 0.8159, 0.9504], ["N", 0.3234, 0.2977, 0.614], ["O", 0.127, 0.3455, 0.0132], ["Pr", 0.2216, 0.9027, 0.7313], ["Si", 0.1954, 0.4414, 0.2624], ["O", 0.5359, 0.5176, 0.1814], ["Pr", 0.1592, 0.478, 0.5415], ["O", 0.7383, 0.8737, 0.6446], ["Pr", 0.2143, 0.1628, 0.3001], ["O", 0.0227, 0.3076, 0.5761], ["O", 0.6815, 0.3981, 0.9812], ["O", 0.1054, 0.8606, 0.3509], ["Pr", 0.4924, 0.6576, 0.0265], ["Si", 0.8567, 0.1434, 0.8609], ["O", 0.0752, 0.7385, 0.8297], ["Pr", 0.627, 0.4937, 0.593], ["O", 0.602, 0.0239, 0.0835], ["N", 0.0654, 0.89, 0.6089], ["O", 0.1825, 0.1122, 0.728], ["O", 0.3842, 0.2314, 0.3976], ["O", 0.8148, 0.0274, 0.7834], ["O", 0.4579, 0.5782, 0.6921], ["O", 0.3903, 0.8173, 0.914], ["Si", 0.756, 0.7108, 0.1764], ["O", 0.2289, 0.0954, 0.5092], ["O", 0.4862, 0.1974, 0.0964], ["O", 0.9841, 0.1899, 0.8107], ["Si", 0.6981, 0.9889, 0.7018], ["Si", 0.4284, 0.6844, 0.6078], ["Pr", 0.8798, 0.7295, 0.7379], ["N", 0.9365, 0.4542, 0.981], ["N", 0.7717, 0.2521, 0.8563], ["O", 0.3086, 0.661, 0.5348], ["Si", 0.426, 0.3183, 0.5052], ["O", 0.5873, 0.4051, 0.7754], ["O", 0.9045, 0.8302, 0.9365], ["Si", 0.7151, 0.0865, 0.3527]]}, "run_times": ["r²SCAN and HSE06 on the channel's crystal in our DFT code (4 atoms): 11 s on 16 vCPUs (Intel Xeon).", "melt, quench and vibrations of the glass with PET-MAD, 6 runs (106 atoms): 2,339 to 2,824 s each on 4 vCPUs (AMD EPYC).", "r²SCAN relaxation of the glass in our DFT code, 6 runs (106 atoms): 173 to 941 s each on 16 vCPUs (AMD EPYC, Intel Xeon).", "levels of the glass in our DFT code, once with HSE06 and twice with dielectric-dependent PBE0, 6 runs (106 atoms): 170 to 222 s each on 16 vCPUs (AMD EPYC).", "melt and quench of the insulator on the channel with PET-MAD, 10 runs (287 atoms): 874 to 1,986 s each on 16 vCPUs (AMD EPYC, Intel Xeon).", "r²SCAN relaxation of the stack in our DFT code, 10 runs (377 atoms): 441 to 868 s each on 16 vCPUs (AMD EPYC)."]}